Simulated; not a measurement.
{"series": "abstraction by a radical, as the reaction changes (crystal: diamond; face: (111); cover of the other sites: H; at a surface C atom)", "what_changes": "the reaction", "about": "These values are gathered from the members' own records, and the series may have further members that aren't given here. A pair of members is compared in the methods that have both. The methods disagree on it if two put it in opposite orders, each by more than any stated margin, and it's otherwise too close to tell if one is within that margin. Signs are counted likewise. A percentage is null where the mean size is within the margin. Agreement between methods doesn't show that they're right.", "quantities": [{"quantity": "the barrier from the lowest earlier minimum on the surface to the saddle, in eV", "methods_and_checks": ["Plane-wave PAW DFT on slabs in the DFT code, with no zero-point terms. A learned potential proposed the structures, r²SCAN+rVV10 converged them, and any other method is a single point on those. This sort of step missed our check against measurements. Against 3 measured activation energies for an H atom to take hydrogen from silicon or diamond, with zero-point terms added and the lowest of our mechanisms for each, r²SCAN+rVV10 was off by 0.15 eV on average (131% of their mean size), and too low in each. Most of that error is diamond's, as silicon has almost no barrier. RPBE has no dispersion term, so can put a state that dispersion binds, as it does a large adsorbed molecule, far too high. The methods' agreement is therefore also counted without it. A value “on a cluster” is a hybrid's on the slab, corrected to the named method on a cluster that is cut from it, and so isn't independent of that hybrid's."], "members": [{"member": "CH₃(g) + H* → CH₄(g)", "r²SCAN+rVV10": 0.35, "CCSD(T) on a cluster": 0.55, "HSE06-D3(BJ)": 0.38, "rev-vdW-DF2": 0.23, "RPBE": 0.43, "ωB97M-V": 0.53}, {"member": "Cl(g) + H* → HCl(g)", "note": "The path rises with no saddle."}, {"member": "H(g) + H* → H₂(g)", "r²SCAN+rVV10": 0.08, "HSE06-D3(BJ)": 0.13, "rev-vdW-DF2": 0.02, "RPBE": 0.03}, {"member": "NH₂(g) + H* → NH₃(g)", "r²SCAN+rVV10": 0.11, "CCSD(T) on a cluster": 0.36, "HSE06-D3(BJ)": 0.18, "rev-vdW-DF2": 0.02, "RPBE": 0.16, "ωB97M-V on a cluster": 0.33}, {"member": "SiH₃(g) + H* → SiH₄(g)", "r²SCAN+rVV10": 0.55, "CCSD(T) on a cluster": 0.79, "HSE06-D3(BJ)": 0.63, "rev-vdW-DF2": 0.53, "RPBE": 0.66, "ωB97M-V on a cluster": 0.73}]}, {"quantity": "the largest rise on the whole way from the reactants to the products, any desorption included, in eV", "methods_and_checks": ["Plane-wave PAW DFT on slabs in the DFT code, with no zero-point terms. A learned potential proposed the structures, r²SCAN+rVV10 converged them, and any other method is a single point on those. This sort of step missed our check against measurements. Against 3 measured activation energies for an H atom to take hydrogen from silicon or diamond, with zero-point terms added and the lowest of our mechanisms for each, r²SCAN+rVV10 was off by 0.15 eV on average (131% of their mean size), and too low in each. Most of that error is diamond's, as silicon has almost no barrier. RPBE has no dispersion term, so can put a state that dispersion binds, as it does a large adsorbed molecule, far too high. The methods' agreement is therefore also counted without it. A value “on a cluster” is a hybrid's on the slab, corrected to the named method on a cluster that is cut from it, and so isn't independent of that hybrid's."], "members": [{"member": "CH₃(g) + H* → CH₄(g)", "r²SCAN+rVV10": 0.35, "CCSD(T) on a cluster": 0.55, "HSE06-D3(BJ)": 0.38, "rev-vdW-DF2": 0.23, "RPBE": 0.48, "ωB97M-V": 0.53}, {"member": "Cl(g) + H* → HCl(g)", "note": "No saddle was found. The program warned of one of its states in HSE06-D3(BJ).", "r²SCAN+rVV10": 1.02, "HSE06-D3(BJ)": 0.68, "rev-vdW-DF2": 1.15, "RPBE": 0.8}, {"member": "H(g) + H* → H₂(g)", "r²SCAN+rVV10": 0.08, "CCSD(T) on a cluster": 0.31, "HSE06-D3(BJ)": 0.14, "rev-vdW-DF2": 0.07, "RPBE": 0.09, "ωB97M-V on a cluster": 0.28}, {"member": "NH₂(g) + H* → NH₃(g)", "r²SCAN+rVV10": 0.24, "CCSD(T) on a cluster": 0.36, "HSE06-D3(BJ)": 0.22, "rev-vdW-DF2": 0.22, "RPBE": 0.17, "ωB97M-V on a cluster": 0.33}, {"member": "SiH₃(g) + H* → SiH₄(g)", "r²SCAN+rVV10": 0.59, "CCSD(T) on a cluster": 0.79, "HSE06-D3(BJ)": 0.7, "rev-vdW-DF2": 0.63, "RPBE": 0.73, "ωB97M-V on a cluster": 0.73}], "agreement": {"margin": 0.03, "all methods but CCSD(T) on a cluster and RPBE and ωB97M-V on a cluster": {"on_each_member's_sign": {"agree": 5, "disagree": 0}, "on_each_pair's_order": {"agree": 8, "disagree": 0, "too_close_to_tell": 2}}, "all methods": {"on_each_member's_sign": {"agree": 5, "disagree": 0}, "on_each_pair's_order": {"agree": 8, "disagree": 0, "too_close_to_tell": 2}}, "HSE06-D3(BJ) against r²SCAN+rVV10": {"on_each_member's_sign": {"agree": 5, "disagree": 0}, "on_each_pair's_order": {"agree": 9, "disagree": 0, "too_close_to_tell": 1}, "mean_difference": -0.032, "mean_absolute_difference_as_percent_of_the_mean_size": 24.6, "mean_absolute_difference_in_changes_between_members_as_percent_of_their_mean_size": 43.9}, "rev-vdW-DF2 against r²SCAN+rVV10": {"on_each_member's_sign": {"agree": 5, "disagree": 0}, "on_each_pair's_order": {"agree": 9, "disagree": 0, "too_close_to_tell": 1}, "mean_difference": 0.004, "mean_absolute_difference_as_percent_of_the_mean_size": 14.0, "mean_absolute_difference_in_changes_between_members_as_percent_of_their_mean_size": 25.1}, "RPBE against r²SCAN+rVV10": {"on_each_member's_sign": {"agree": 5, "disagree": 0}, "on_each_pair's_order": {"agree": 10, "disagree": 0}, "mean_difference": -0.002, "mean_absolute_difference_as_percent_of_the_mean_size": 25.0, "mean_absolute_difference_in_changes_between_members_as_percent_of_their_mean_size": 41.3}, "CCSD(T) on a cluster against r²SCAN+rVV10": {"on_each_member's_sign": {"agree": 4, "disagree": 0}, "on_each_pair's_order": {"agree": 6, "disagree": 0}, "mean_difference": 0.188, "mean_absolute_difference_as_percent_of_the_mean_size": 59.5, "mean_absolute_difference_in_changes_between_members_as_percent_of_their_mean_size": 20.1}, "ωB97M-V on a cluster against r²SCAN+rVV10": {"on_each_member's_sign": {"agree": 3, "disagree": 0}, "on_each_pair's_order": {"agree": 3, "disagree": 0}, "mean_difference": 0.143, "mean_absolute_difference_as_percent_of_the_mean_size": 47.3, "mean_absolute_difference_in_changes_between_members_as_percent_of_their_mean_size": 21.6}}}, {"quantity": "the saddle's energy from the gas, in eV", "methods_and_checks": ["Plane-wave PAW DFT on slabs in the DFT code, with no zero-point terms. A learned potential proposed the structures, r²SCAN+rVV10 converged them, and any other method is a single point on those. This sort of step missed our check against measurements. Against 3 measured activation energies for an H atom to take hydrogen from silicon or diamond, with zero-point terms added and the lowest of our mechanisms for each, r²SCAN+rVV10 was off by 0.15 eV on average (131% of their mean size), and too low in each. Most of that error is diamond's, as silicon has almost no barrier. RPBE has no dispersion term, so can put a state that dispersion binds, as it does a large adsorbed molecule, far too high. The methods' agreement is therefore also counted without it. A value “on a cluster” is a hybrid's on the slab, corrected to the named method on a cluster that is cut from it, and so isn't independent of that hybrid's."], "members": [{"member": "CH₃(g) + H* → CH₄(g)", "r²SCAN+rVV10": 0.23, "CCSD(T) on a cluster": 0.42, "rev-vdW-DF2": 0.11, "RPBE": 0.48, "ωB97M-V": 0.39}, {"member": "Cl(g) + H* → HCl(g)", "note": "The path rises with no saddle."}, {"member": "H(g) + H* → H₂(g)", "r²SCAN+rVV10": -0.05, "CCSD(T) on a cluster": 0.31, "HSE06-D3(BJ)": 0.14, "rev-vdW-DF2": -0.12, "RPBE": 0.09, "ωB97M-V on a cluster": 0.28}, {"member": "NH₂(g) + H* → NH₃(g)", "r²SCAN+rVV10": -0.07, "HSE06-D3(BJ)": 0.03, "rev-vdW-DF2": -0.21, "RPBE": 0.17, "ωB97M-V on a cluster": 0.21}, {"member": "SiH₃(g) + H* → SiH₄(g)", "r²SCAN+rVV10": 0.37, "CCSD(T) on a cluster": 0.59, "HSE06-D3(BJ)": 0.4, "rev-vdW-DF2": 0.35, "RPBE": 0.73, "ωB97M-V on a cluster": 0.53}]}, {"quantity": "the adsorption energy, in eV", "methods_and_checks": ["Plane-wave PAW DFT on slabs in the DFT code, with no zero-point terms. A learned potential proposed the structures, r²SCAN+rVV10 converged them, and any other method is a single point on those. This sort of step missed our check against measurements. Against 3 measured activation energies for an H atom to take hydrogen from silicon or diamond, with zero-point terms added and the lowest of our mechanisms for each, r²SCAN+rVV10 was off by 0.15 eV on average (131% of their mean size), and too low in each. Most of that error is diamond's, as silicon has almost no barrier. RPBE has no dispersion term, so can put a state that dispersion binds, as it does a large adsorbed molecule, far too high. The methods' agreement is therefore also counted without it. A value “on a cluster” is a hybrid's on the slab, corrected to the named method on a cluster that is cut from it, and so isn't independent of that hybrid's."], "members": [{"member": "CH₃(g) + H* → CH₄(g)", "r²SCAN+rVV10": -0.12, "CCSD(T) on a cluster": -0.13, "HSE06-D3(BJ)": -0.13, "rev-vdW-DF2": -0.13, "RPBE": 0.05, "ωB97M-V": -0.14}, {"member": "Cl(g) + H* → HCl(g)", "note": "The program warned of one of its states in HSE06-D3(BJ).", "r²SCAN+rVV10": -1.23, "HSE06-D3(BJ)": -0.78, "rev-vdW-DF2": -1.31, "RPBE": -1.07}, {"member": "H(g) + H* → H₂(g)", "r²SCAN+rVV10": -0.12, "CCSD(T) on a cluster": 0.06, "HSE06-D3(BJ)": 0.01, "rev-vdW-DF2": -0.14, "RPBE": 0.07, "ωB97M-V on a cluster": 0.09}, {"member": "NH₂(g) + H* → NH₃(g)", "CCSD(T) on a cluster": -0.11, "HSE06-D3(BJ)": -0.15, "rev-vdW-DF2": -0.23, "RPBE": 0.0, "ωB97M-V on a cluster": -0.12}, {"member": "SiH₃(g) + H* → SiH₄(g)", "r²SCAN+rVV10": -0.18, "CCSD(T) on a cluster": -0.2, "HSE06-D3(BJ)": -0.23, "rev-vdW-DF2": -0.18, "RPBE": 0.07, "ωB97M-V on a cluster": -0.2}]}, {"quantity": "the reaction energy, in eV", "methods_and_checks": ["Plane-wave PAW DFT on slabs in the DFT code, with no zero-point terms. A learned potential proposed the structures, r²SCAN+rVV10 converged them, and any other method is a single point on those. This sort of step missed our check against measurements. Against 3 measured activation energies for an H atom to take hydrogen from silicon or diamond, with zero-point terms added and the lowest of our mechanisms for each, r²SCAN+rVV10 was off by 0.15 eV on average (131% of their mean size), and too low in each. Most of that error is diamond's, as silicon has almost no barrier. RPBE has no dispersion term, so can put a state that dispersion binds, as it does a large adsorbed molecule, far too high. The methods' agreement is therefore also counted without it. A value “on a cluster” is a hybrid's on the slab, corrected to the named method on a cluster that is cut from it, and so isn't independent of that hybrid's."], "members": [{"member": "CH₃(g) + H* → CH₄(g)", "r²SCAN+rVV10": -0.28, "CCSD(T) on a cluster": -0.15, "HSE06-D3(BJ)": -0.29, "rev-vdW-DF2": -0.34, "RPBE": -0.44, "ωB97M-V": -0.2}, {"member": "Cl(g) + H* → HCl(g)", "r²SCAN+rVV10": -0.21, "CCSD(T) on a cluster": 0.08, "HSE06-D3(BJ)": -0.1, "rev-vdW-DF2": -0.15, "RPBE": -0.27, "ωB97M-V on a cluster": 0.01}, {"member": "H(g) + H* → H₂(g)", "r²SCAN+rVV10": -0.27, "CCSD(T) on a cluster": -0.07, "HSE06-D3(BJ)": -0.07, "rev-vdW-DF2": -0.31, "RPBE": -0.36, "ωB97M-V on a cluster": -0.05}, {"member": "NH₂(g) + H* → NH₃(g)", "r²SCAN+rVV10": -0.42, "CCSD(T) on a cluster": -0.29, "HSE06-D3(BJ)": -0.4, "rev-vdW-DF2": -0.48, "RPBE": -0.54, "ωB97M-V on a cluster": -0.34}, {"member": "SiH₃(g) + H* → SiH₄(g)", "r²SCAN+rVV10": 0.4, "CCSD(T) on a cluster": 0.5, "HSE06-D3(BJ)": 0.47, "rev-vdW-DF2": 0.44, "RPBE": 0.34, "ωB97M-V on a cluster": 0.44}], "agreement": {"margin": 0.03, "all methods but CCSD(T) on a cluster and RPBE and ωB97M-V on a cluster": {"on_each_member's_sign": {"agree": 5, "disagree": 0}, "on_each_pair's_order": {"agree": 8, "disagree": 0, "too_close_to_tell": 2}}, "all methods": {"on_each_member's_sign": {"agree": 4, "disagree": 1}, "on_each_pair's_order": {"agree": 8, "disagree": 0, "too_close_to_tell": 2}}, "HSE06-D3(BJ) against r²SCAN+rVV10": {"on_each_member's_sign": {"agree": 5, "disagree": 0}, "on_each_pair's_order": {"agree": 8, "disagree": 0, "too_close_to_tell": 2}, "mean_difference": 0.078, "mean_absolute_difference_as_percent_of_the_mean_size": 25.9, "mean_absolute_difference_in_changes_between_members_as_percent_of_their_mean_size": 29.8}, "rev-vdW-DF2 against r²SCAN+rVV10": {"on_each_member's_sign": {"agree": 5, "disagree": 0}, "on_each_pair's_order": {"agree": 9, "disagree": 0, "too_close_to_tell": 1}, "mean_difference": -0.012, "mean_absolute_difference_as_percent_of_the_mean_size": 16.5, "mean_absolute_difference_in_changes_between_members_as_percent_of_their_mean_size": 19.9}, "CCSD(T) on a cluster against r²SCAN+rVV10": {"on_each_member's_sign": {"agree": 4, "disagree": 1}, "on_each_pair's_order": {"agree": 9, "disagree": 0, "too_close_to_tell": 1}, "mean_difference": 0.17, "mean_absolute_difference_as_percent_of_the_mean_size": 53.8, "mean_absolute_difference_in_changes_between_members_as_percent_of_their_mean_size": 26.3}, "RPBE against r²SCAN+rVV10": {"on_each_member's_sign": {"agree": 5, "disagree": 0}, "on_each_pair's_order": {"agree": 9, "disagree": 0, "too_close_to_tell": 1}, "mean_difference": -0.098, "mean_absolute_difference_as_percent_of_the_mean_size": 31.0, "mean_absolute_difference_in_changes_between_members_as_percent_of_their_mean_size": 15.2}, "ωB97M-V on a cluster against r²SCAN+rVV10": {"on_each_member's_sign": {"agree": 3, "disagree": 0, "too_close_to_tell": 1}, "on_each_pair's_order": {"agree": 6, "disagree": 0}, "mean_difference": 0.14, "mean_absolute_difference_as_percent_of_the_mean_size": 43.1, "mean_absolute_difference_in_changes_between_members_as_percent_of_their_mean_size": 27.0}}}]}